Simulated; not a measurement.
{"formula": "CdP2", "space_group": "P4_32_12", "property": "relaxed structure and ground state", "method": {"name": "B3LYP", "program": "dft", "in_general": "The crystal is relaxed with density functional theory in a plane-wave PAW code, using B3LYP, a hybrid functional that was fitted to molecules, with a fifth of exact exchange, with spin. DFT starts from a learned potential's guess (PET-MAD or PET-OMat) where that lies near the starting structure, and from the starting structure too where the guess goes far. A few collinear magnetic orders are tried wherever a moment survives, and the relaxation keeps the starting symmetry unless such an order lowers it. All this is at 0 K, for perfectly ordered crystals, without zero-point energy, spin–orbit coupling, a Hubbard U or long-range dispersion forces. Here r²SCAN relaxes each crystal first and searches its magnetic orders. B3LYP then relaxes it again on a coarser k-mesh, and its energy is corrected to the usual mesh by the change that r²SCAN shows between the two. In HSE06, where we tested it, that leaves an error of about 2 meV per atom in an insulator, and up to 20 in a metal. Where both functionals give a crystal no moments and a gap of over 0.15 eV, and r²SCAN shows that the coarser mesh displaces its structure, that is corrected in the same way."}, "structure": {"cell": {"a": 5.41, "c": 20.119}, "sites": [["Cd", "8b", 0.1313, 0.3451, 0.2012], ["P", "8b", 0.0167, 0.0263, 0.6258], ["P", "8b", 0.1915, 0.7099, 0.4343]], "relaxed_in": "B3LYP", "starting_structure": "a calculated one from the Materials Project", "before_relaxation": {"space_group": "P4_32_12", "cell": {"a": 5.316, "c": 19.846}, "sites": [["Cd", "8b", 0.127, 0.3465, 0.2016], ["P", "8b", 0.0197, 0.0243, 0.626], ["P", "8b", 0.1925, 0.7142, 0.4345]]}}, "values": {"volume_Å3_per_atom": 24.53, "density_g_per_cm3": 3.93, "formation_energy_eV_per_atom": -0.236, "band_gap_eV": 2.58, "least_direct_gap_eV": 2.72, "magnetic_order": "none"}, "notes_on_the_results": {"notes": ["Relaxed CdP₂: space group P4_32_12, 24 atoms in the primitive cell, 24.53 Å³ per atom, 3.93 g/cm³", "Neighbours: Cd has 4 P (1 at 2.60, 2 at 2.64 and 1 at 2.65 Å) [CdP₄ tetrahedron, angles 99 to 125°]. P1 has 2 P at 2.19 and 2.24 Å (111° apart) and 2 Cd at 2.64 Å. P2 has 2 P at 2.19 and 2.24 Å (110° apart) and 2 Cd at 2.60 and 2.65 Å.", "Formation energy: −0.236 eV per atom, from hcp Cd (space group P6_3/mmc) and black P (space group Cmce; measured enthalpies usually start from red P or else from white P, which lies higher).", "Magnetism: no moments.", "r²SCAN had relaxed the crystal to 23.38 Å³ per atom.", "Band gap (B3LYP): 2.58 eV, indirect, from a point near k = (0.27, 0.27, 0) to a point near k = (0.07, 0.07, 0). The least direct gap is 2.72 eV, at a point near k = (0.07, 0.07, 0). On this structure r²SCAN's gap is 1.65 eV, and its least direct gap is 1.78 eV. Here k is in the reciprocal axes of the conventional cell."]}, "run_times": {"this_calculation": ["r²SCAN single point, 4 runs (24 atoms): from 8 s (16 k-points) to 59 s (18 k-points, spin-polarised) on 4 vCPUs (AMD EPYC), summing to 1.9 min.", "r²SCAN relaxation (24 atoms, 18 k-points, 5 steps): 62 s on 4 vCPUs (AMD EPYC).", "B3LYP relaxation (24 atoms, 16 k-points, 5 steps): 5.2 min on 16 vCPUs (AMD EPYC).", "r²SCAN single point with band energies, 2 runs (24 atoms, 18 k-points): 18 s (bands at 32 k-points) and 25 s (bands at 40 k-points) on 16 vCPUs (AMD EPYC).", "r²SCAN single point with band energies, 3 runs (24 atoms, 18 k-points): from 25 s (bands at 6 k-points) to 38 s (bands at 13 k-points) on 4 vCPUs (AMD EPYC), summing to 98 s.", "B3LYP single point with band energies (24 atoms, 18 k-points, bands at 5 k-points): 4.9 min on 16 vCPUs (Intel Xeon).", "Together these used 3.2 vCPU-hours."]}}